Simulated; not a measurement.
{"title": "H* → H(g), at a surface Ga atom on GaP(001)-2×4 with mixed dimers", "sort": "desorption of a radical", "process": "epitaxy on GaP from the vapour, or its doping, pretreatment or contamination", "equation": "H* → H(g)", "surface": "GaP(001)-2×4 with mixed dimers: one Ga–P dimer on a whole layer of paired Ga atoms. It is clean but for the reacting site. The site is the two atoms of one dimer (Ga and P), of which the first bears H and the second nothing. The step takes place at the first of those two atoms. In the equation, * marks a group on the surface.", "series": [{"series": "desorption of a radical, as the crystal changes (reaction: H* → H(g); face: (001)-2×4 with mixed dimers; cover of the other sites: none; other atom's group: nothing)", "what_changes": "the crystal", "here": "GaP, at a surface Ga atom"}, {"series": "desorption of a radical, as the reaction changes (crystal: GaP; face: (001)-2×4 with mixed dimers; cover of the other sites: none; other atom's group: nothing; at a surface Ga atom)", "what_changes": "the reaction", "here": "H* → H(g)"}, {"series": "desorption of a radical, as the face changes (reaction: H* → H(g); crystal: GaP; cover of the other sites: none; other atom's group: nothing; at a surface Ga atom)", "what_changes": "the face", "here": "(001)-2×4 with mixed dimers"}], "method": {"slab": "The slab has 7 atomic layers, and was built at the bulk's r²SCAN+rVV10 lattice constants. Its lowest two layers are held, as is the underside's ending of H on three dangling bonds in four. The top's reconstruction and cover were chosen, and weren't tested against others. For this record DFT relaxed all but the 56 held atoms of the slab's 125 (Ga₅₀P₅₀H₂₅), in a periodic cell of 15.38 by 15.38 Å at 90° (2.36 nm²) that is 22.5 Å high.", "dft": "Plane-wave PAW DFT in our DFT code, with a cutoff of 510 eV (around which the plane waves fade out), the single k-point (0.25, 0.25), Gaussian smearing of 0.02 eV and a dipole correction. Each gas is one molecule in a box, at the same cutoff. Structures were converged on r²SCAN+rVV10's own forces, to 0.03 eV/Å unless a doubt says otherwise, by our optimiser, in which a learned potential only chooses the next point. Each energy is then a single point with a search for lower electronic states, magnetic ones included. The values in HSE06-D3(BJ), rev-vdW-DF2, RPBE and ωB97M-V are such single points on r²SCAN+rVV10's structures, and not those methods' own minima or saddles. RPBE has no dispersion term, so can put a state that dispersion binds, as it does a large adsorbed molecule, far too high.", "search": "Where a state's sites or forms were searched, that was done with the potential PET-MAD (PET-MAD-S 1.6, learned from r²SCAN without spin), with D3(BJ) added. DFT relaxed the lowest few, and its lowest is given, passing over any that were seen to have split or swapped atoms. A lower form may exist.", "warnings": "The optimiser's points go through the program's interface for dynamics, which can warn of a trajectory's energy whenever the search jumps to an unrelated structure. A real change of electronic state at a given structure shows against its single point, and is then listed as a doubt."}, "known_errors": ["Too few measurements were found to check this sort of step. Against the measured barrier to methyl's desorption from GaAs(001), whose face and coverage needn't be ours, r²SCAN+rVV10 was 0.37 eV too low (19% of its size). On the same structures the error was 0.26 eV (13%) in HSE06-D3(BJ), 0.36 eV (18%) in rev-vdW-DF2, 0.74 eV (38%) in RPBE.", "On our structures, mostly of non-metals, VASP's single points repeated 133 of r²SCAN+rVV10's barriers to 0.008 eV on average (1% of their mean size), and 159 reaction energies to 0.012 eV (1%). A finer k-mesh moved such values by under 0.01 eV on average (under 1%), and by 0.17 eV at most.", "Energies are electronic ones, extrapolated to no smearing, with no zero-point, thermal or entropy terms and no spin–orbit coupling. They hold for this slab and coverage, and the slab's size wasn't varied for this case."], "values": [{"quantity": "desorption energy", "definition": "The energy that it takes to break the Ga–H bond and carry the radical to the gas, with the surface relaxed before and after. No path between the two was calculated.", "eV": {"r²SCAN+rVV10": 1.74, "HSE06-D3(BJ)": 1.58, "rev-vdW-DF2": 1.75, "RPBE": 1.54}, "agreement": "The slab's 3 methods with dispersion agree on the sign, and span 0.17 eV, or 10% of r²SCAN+rVV10's value. RPBE, without dispersion, has the same sign as r²SCAN+rVV10."}], "states": {"about": "All of these are r²SCAN+rVV10's, unless a key names another method. An atom's number is its place in the cell, and a bonded neighbour is any atom within about 1.3 times the sum of the covalent radii, which at a saddle can be a mere contact. Atoms' moments are Hirshfeld's. A slab's gap and edges are those of the whole thin slab at its k-points, surface states and underside included, so they aren't the material's own. Those points omit Γ, so they can overstate even the slab's gap, and serve only to compare states. The dipole is the whole cell's, and is positive where its positive end is on top.", "each": [{"state": "the surface before", "formula": "Ga₅₀P₅₀H₂₅", "forms_relaxed_by_dft": 2, "bonded_neighbours_Å": {"Ga2": "H125 1.55, P3 2.48, Ga11 2.52, Ga10 2.52", "H125": "Ga2 1.55"}, "bader_charges_e": {"Ga2": 0.6, "H125": -0.36}, "moments_muB": {"cell": 1.0, "P3": 0.62}, "gap_eV": {"r²SCAN+rVV10": 0.62, "HSE06-D3(BJ)": 1.03}, "band_edges_from_the_vacuum_eV": {"r²SCAN+rVV10": {"highest_filled": -4.99, "lowest_empty": -4.37}, "HSE06-D3(BJ)": {"highest_filled": -5.15, "lowest_empty": -4.12}}, "dipole_e_Å": -0.44, "positions_Å": "Ga2 7.75 6.48 15.24; P3 7.74 8.92 14.81; Ga10 5.76 5.81 13.84; Ga11 9.73 5.84 13.83; H125 7.76 6.30 16.79"}, {"state": "the surface after", "formula": "Ga₅₀P₅₀H₂₄", "forms_relaxed_by_dft": 2, "bonded_neighbours_Å": {"Ga2": "P3 2.37, Ga11 2.51, Ga10 2.51"}, "bader_charges_e": {"Ga2": 0.42}, "gap_eV": {"r²SCAN+rVV10": 1.48, "HSE06-D3(BJ)": 1.94}, "band_edges_from_the_vacuum_eV": {"r²SCAN+rVV10": {"highest_filled": -4.89, "lowest_empty": -3.41}, "HSE06-D3(BJ)": {"highest_filled": -5.05, "lowest_empty": -3.11}}, "dipole_e_Å": -0.3, "positions_Å": "Ga2 7.75 6.79 14.72; P3 7.75 9.13 15.11; Ga10 5.62 5.82 13.80; Ga11 9.88 5.84 13.79"}, {"state": "H in the gas", "formula": "H", "bonded_neighbours_Å": {"H1": "none"}, "bader_charges_e": {"H1": 0.0}, "moments_muB": {"molecule": 1.0, "H1": 1.0}}]}, "run_times": ["relaxations with the learned potential PET-MAD and D3(BJ), 2 runs (124 to 125 atoms): 48 to 55 s each on 8 vCPUs (Intel Xeon).", "r²SCAN+rVV10 relaxation in our DFT code, with the learned potential PET-MAD choosing the steps, 4 runs (124 to 125 atoms): 141 to 2,719 s each on 16 vCPUs (AMD EPYC 9755, Intel Xeon Platinum 8488C).", "r²SCAN+rVV10 single point in our DFT code, with a search for lower electronic states, 4 runs (124 to 125 atoms): 141 to 396 s each on 16 vCPUs (AMD EPYC, Intel Xeon).", "rev-vdW-DF2 single point in our DFT code, with a search for lower electronic states, 2 runs (124 to 125 atoms): 120 to 305 s each on 16 vCPUs (AMD EPYC, Intel Xeon).", "RPBE single point in our DFT code, with a search for lower electronic states, 2 runs (124 to 125 atoms): 109 to 154 s each on 16 vCPUs (AMD EPYC, Intel Xeon).", "HSE06-D3(BJ) single point in our DFT code, with a search for lower electronic states, 2 runs (124 to 125 atoms): 1,277 to 1,722 s each on 16 vCPUs (AMD EPYC, Intel Xeon).", "ωB97M-V single point in our DFT code, with a search for lower electronic states (124 atoms): 9,427 s on 16 vCPUs (Intel Xeon).", "r²SCAN+rVV10 relaxation of a molecule in our DFT code, with the learned potential PET-MAD choosing the steps (1 atoms): 35 s on 8 vCPUs (AMD EPYC).", "r²SCAN+rVV10 single point of a molecule in our DFT code, with a search for lower electronic states (1 atoms): 34 s on 8 vCPUs (AMD EPYC).", "rev-vdW-DF2 single point of a molecule in our DFT code, with a search for lower electronic states (1 atoms): 10 s on 8 vCPUs (AMD EPYC).", "RPBE single point of a molecule in our DFT code, with a search for lower electronic states (1 atoms): 7 s on 8 vCPUs (AMD EPYC).", "HSE06-D3(BJ) single point of a molecule in our DFT code, with a search for lower electronic states (1 atoms): 8 s on 8 vCPUs (AMD EPYC).", "ωB97M-V single point of a molecule in our DFT code, with a search for lower electronic states (1 atoms): 18 s on 8 vCPUs (AMD EPYC)."]}